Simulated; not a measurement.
{"formula": "Ba2AuAs3", "space_group": "Fmmm", "property": "optical response and colour of a metal", "method": {"name": "r²SCAN+rVV10", "program": "dft", "known_error": "In our tests on 21 metals, its reflectance near 633 nm missed the measured one by 4 percentage points in the median, but by 19 to 28 in copper, TiN and AuAl₂, and in an earlier test by 38 in VN."}, "notes": ["The spectrum is that of independent particles, without local fields or spin–orbit coupling. The free electrons' damping isn't calculated, but taken as 0.1 eV. The transitions between bands are smeared by 0.1 eV, and their lifetimes, which would smooth peaks and dips, are left out.", "A reflectance is a flat surface's at normal incidence, and the colour is that of its mirror reflection in daylight. They and ε are means over polarisations. The film is free-standing and has that mean ε, and the sunlight is AM1.5G. The sphere is far smaller than the wavelength, and a value for a range is a mean over photon energy.", "The lowest plasmon is taken as the first energy at which ε₁ rises through zero with an ε₂ under 2, or under 5 if that zero is sharp. The strongest peak of energy loss can lie far higher. Over 8 eV ε₁ often grazes zero, so the plasmon can be many eV wide, and another zero could have counted. Its energy hasn't been tested against measurement."], "values": {"unscreened_plasma_energy_of_free_electrons_eV": 2.43, "least_unscreened_plasma_energy_over_polarisations_eV": 1.44, "polarisation_of_plasmon_and_onset": "along b", "lowest_plasmon_eV": 10.93, "interband_onset_eV": null, "reflectance_percent": {"450 nm": 41, "550 nm": 44, "633 nm": 43, "650 nm": 42}, "permittivity_at_633_nm": {"ε1": 7.7, "ε2": 15}, "interband_ε2": {"0.5 eV": 9.8, "0.75 eV": 5.6, "1 eV": 9.5, "1.25 eV": 11, "1.5 eV": 11, "2 eV": 15, "3 eV": 11, "5 eV": 6.4}, "colour_CIELAB": {"L*": 72, "a*": 0, "b*": 3, "C*": 3}, "sunlight_absorbed_by_an_opaque_piece_percent": 59, "daylight_through_a_10_nm_film_percent": 31, "width_of_hyperbolic_range_eV": 0.0, "absorption_of_a_small_sphere_in_water_um2_per_um3": {"400 to 700 nm": 13, "700 to 1350 nm": 4.4}, "mean_interband_ε2_from_800_to_2500_nm": 8.9}, "structure": {"cell": {"a": 9.238, "b": 9.597, "c": 15.166}, "sites": [["Ba", "8f", 0.25, 0.25, 0.25], ["Ba", "8g", 0.2357, 0, 0], ["Au", "8i", 0, 0, 0.3269], ["As", "8i", 0, 0, 0.1624], ["As", "16m", 0, 0.224, 0.4176]], "relaxed_in": "r²SCAN+rVV10", "starting_structure": "a calculated one from the Alexandria database"}, "ground_state": {"method": "r²SCAN+rVV10", "program": "dft", "energy_above_hull_meV_per_atom": 79, "magnetic_order": "none"}, "notes_on_the_results": {"notes": ["The free electrons' plasma energy is 2.43 eV (1.4 along a, 3.0 along b and 2.6 along c). The plasmon is given for light polarised along b, where the crystal conducts best. That polarisation's ε₁ first rises through zero at 0.77 eV, but with an ε₂ of 7.4 that is too damped to count as a plasmon. The lowest zero that is sharp, or has little loss, is the plasmon at 10.93 eV.", "Up to 8 eV, the mean ε₂ of the transitions between bands has a local peak of 15 at 1.8 eV. For light polarised along b, the ε₂ of the transitions between bands is already over 1 at 0.3 eV, the lowest energy that is looked at, so no onset is given. A clear window, in which it stays under 1 just above the plasmon, is looked for only where the plasmon lies under 5 eV.", "At 633 nm, by axis, ε is 8.4 + 5.5i along a, 1.3 + 25i along b and 13 + 13i along c. Depending on the polarisation, it reflects 29% along a, 57% along b and 42% along c, a contrast of 28 points.", "The absorption of a small sphere of it in water has no strong, clear peak between 0.5 and 5 eV, but rises to 57 μm² per μm³ by 5 eV. The sphere's plasmon needs ε₁ near −3.5 and a small ε₂.", "From 4.20 eV to 6.60 eV, ε₁ is negative for one polarisation and positive for another, and that is the widest of several such stretches. But to count as hyperbolic it has to be larger in size than ε₂ in both, and no such range is 0.05 eV wide. Within that stretch it comes nearest at 5.52 eV, where ε is 4.5 + 8.8i along a, −0.50 + 5.6i along b and −2.5 + 5.1i along c."]}, "run_times": {"this_property": ["r²SCAN+rVV10 single point with independent-particle optics (12 atoms, 180 k-points, 197 bands, k·p interpolation between the k-points): 43 s on 16 vCPUs (AMD EPYC)."]}}